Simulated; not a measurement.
{"formula": "Ba2Ti6O11N2", "space_group": "C2/m", "property": "Bader charges", "method": {"name": "r²SCAN, with Bader's analysis of the density", "program": "our DFT code", "known_error": "In our tests on over 100 crystals, our DFT code's and VASP's mean charges of an element differed by 0.01 e in the median, and by about 0.3 e at most, in perchlorates, where our DFT code's match a calculation with all the electrons."}, "notes": ["Sites are numbered by element in the order of the structure's list, and are given only where an element's atoms differ by 0.05 e or more.", "A Bader charge is not an oxidation state: in a salt it's usually smaller, and in an alloy it also counts how the atoms share the space.", "Our own script averages the atoms' charges, and gives any maximum of the density on a bond between two like atoms of a non-metal or metalloid to those atoms.", "The remaining notes are on the crystal's structure and ground state.", "The gap in r²SCAN is typically 20 to 30% too narrow, by our tests."], "values": {"mean_charges_e": {"Ba": 1.64, "Ti": 2.26, "O": -1.26, "N": -1.53}, "charges_of_unlike_sites_e": {"Ti1": 2.33, "Ti2": 2.2, "Ti3": 2.27, "O1": -1.25, "O2": -1.29, "O3": -1.24, "O4": -1.21, "O5": -1.28, "O6": -1.25}, "mean_basin_volumes_Å3": {"Ba": 23.8, "Ti": 7.1, "O": 13.7, "N": 13.6}}, "structure": {"cell": {"a": 15.149, "b": 3.915, "c": 9.172, "beta": 98.81}, "sites": [["Ba", "4i", 0.455, 0, 0.2355], ["Ti", "4i", 0.1216, 0, 0.0872], ["Ti", "4i", 0.1725, 0, 0.4417], ["Ti", "4i", 0.242, 0, 0.7582], ["O", "2a", 0, 0, 0], ["O", "4i", 0.0753, 0, 0.2876], ["O", "4i", 0.1271, 0, 0.6169], ["O", "4i", 0.1615, 0, 0.9085], ["O", "4i", 0.2428, 0, 0.2291], ["O", "4i", 0.3616, 0, 0.8913], ["N", "4i", 0.2962, 0, 0.5799]], "relaxed_in": "r²SCAN", "starting_structure": "a calculated one from the Alexandria database"}, "ground_state": {"method": "r²SCAN", "program": "our DFT code", "energy_above_hull_meV_per_atom": 26, "magnetic_order": "none"}, "notes_on_the_results": {"notes": ["The remaining notes are on the crystal's structure and ground state.", "Another structure of this formula, one from the Materials Project in space group Cm, lies 10 meV per atom below the crystal."]}, "run_times": {"this_property": ["Our DFT code, r²SCAN single point with Bader charges (21 atoms, 144 k-points): 12 s on 16 vCPUs (AMD EPYC)."]}}